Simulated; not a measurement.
{"formula": "Ba2MgHfS5", "space_group": "Cmc2_1", "property": "infrared spectrum", "method": {"name": "r²SCAN+rVV10, from the harmonic vibrations at Γ and the Born charges, with the response to a field in r²SCAN", "program": "dft", "known_error": "In our tests of r²SCAN on 200 measured infrared and Raman lines of 41 crystals, half of the frequencies were within 1.6% and nine in ten within 7%, soft ones worst, but no intensity was compared with a measurement."}, "notes": ["By symmetry, the optical modes are 9A2, seen in Raman spectra alone; and 17A1 + 8B1 + 17B2, seen in both Raman and infrared spectra.", "Only a few kinds of bond are examined in naming a mode's motion, so it may also stretch others.", "The lines are at their harmonic, transverse frequencies. Stability away from Γ wasn't calculated. Intensities are areas, averaged over directions and for a mole of the formula as it's written. A relative one has the largest as 100, and is null where symmetry forbids the line. Brackets give the direction of the field that is absorbed. Only the main shares of the kinetic energy are given.", "The values leave out spin–orbit coupling.", "The remaining notes are on the crystal's structure and ground state.", "The gap in r²SCAN+rVV10 is typically 20 to 30% too narrow, by our tests."], "structure": {"cell": {"a": 3.996, "b": 17.667, "c": 12.826}, "sites": [["Ba", "4a", 0, 0.1072, 0], ["Ba", "4a", 0, 0.1305, 0.3771], ["Mg", "4a", 0, 0.4444, 0.2342], ["Hf", "4a", 0, 0.2119, 0.6662], ["S", "4a", 0, 0.0661, 0.6308], ["S", "4a", 0, 0.2826, 0.0362], ["S", "4a", 0, 0.3067, 0.2998], ["S", "4a", 0, 0.3502, 0.6836], ["S", "4a", 0, 0.5017, 0.4003]], "relaxed_in": "r²SCAN+rVV10", "starting_structure": "a calculated one from the Alexandria database"}, "values": {"infrared_active_lines": 42, "strongest_line_cm-1": 220, "its_intensity_km_per_mol": 657, "total_intensity_km_per_mol": 4166, "highest_polar_longitudinal_frequency_cm-1": 432, "lines": [{"frequency_cm-1": 36, "symmetry": "A2", "relative_intensity": null, "raman_active": true, "kinetic_energy": "Hf 93%"}, {"frequency_cm-1": 46, "symmetry": "B1 (∥ a)", "relative_intensity": 32, "raman_active": true, "kinetic_energy": "Hf 70%, Ba 25%"}, {"frequency_cm-1": 48, "symmetry": "A1 (∥ c)", "relative_intensity": 3, "raman_active": true, "kinetic_energy": "Ba 39%, Hf 35%, S 23%"}, {"frequency_cm-1": 55, "symmetry": "B2 (∥ b)", "relative_intensity": 0, "raman_active": true, "kinetic_energy": "Ba 83%"}, {"frequency_cm-1": 58, "symmetry": "A2", "relative_intensity": null, "raman_active": true, "kinetic_energy": "Ba 87%"}, {"frequency_cm-1": 59, "symmetry": "A1 (∥ c)", "relative_intensity": 0, "raman_active": true, "kinetic_energy": "Ba 64%, Hf 22%"}, {"frequency_cm-1": 71, "symmetry": "A1 (∥ c)", "relative_intensity": 2, "raman_active": true, "kinetic_energy": "Ba 71%"}, {"frequency_cm-1": 74, "symmetry": "B2 (∥ b)", "relative_intensity": 0, "raman_active": true, "kinetic_energy": "Hf 59%, Ba 22%, S 19%"}, {"frequency_cm-1": 79, "symmetry": "A2", "relative_intensity": null, "raman_active": true, "kinetic_energy": "Ba 92%"}, {"frequency_cm-1": 85, "symmetry": "B1 (∥ a)", "relative_intensity": 13, "raman_active": true, "kinetic_energy": "Ba 91%"}, {"frequency_cm-1": 94, "symmetry": "B2 (∥ b)", "relative_intensity": 7, "raman_active": true, "kinetic_energy": "Ba 53%, Hf 27%, S 17%"}, {"frequency_cm-1": 100, "symmetry": "B1 (∥ a)", "relative_intensity": 66, "raman_active": true, "kinetic_energy": "S 53%, Ba 28%, Mg 17%"}, {"frequency_cm-1": 101, "symmetry": "A2", "relative_intensity": null, "raman_active": true, "kinetic_energy": "S 68%, Mg 24%"}, {"frequency_cm-1": 101, "symmetry": "A1 (∥ c)", "relative_intensity": 17, "raman_active": true, "kinetic_energy": "Ba 39%, S 39%"}, {"frequency_cm-1": 103, "symmetry": "B2 (∥ b)", "relative_intensity": 1, "raman_active": true, "kinetic_energy": "Ba 86%"}, {"frequency_cm-1": 107, "symmetry": "B2 (∥ b)", "relative_intensity": 0, "raman_active": true, "kinetic_energy": "Ba 50%, S 26%"}, {"frequency_cm-1": 111, "symmetry": "A1 (∥ c)", "relative_intensity": 0, "raman_active": true, "kinetic_energy": "Ba 36%, Hf 30%, S 27%"}, {"frequency_cm-1": 130, "symmetry": "A1 (∥ c)", "relative_intensity": 4, "raman_active": true, "kinetic_energy": "Ba 79%, S 16%"}, {"frequency_cm-1": 130, "symmetry": "B2 (∥ b)", "relative_intensity": 0, "raman_active": true, "kinetic_energy": "S 38%, Mg 38%, Ba 19%"}, {"frequency_cm-1": 155, "symmetry": "B1 (∥ a)", "relative_intensity": 59, "raman_active": true, "kinetic_energy": "S 77%, Mg 22%"}, {"frequency_cm-1": 159, "symmetry": "A1 (∥ c)", "relative_intensity": 0, "raman_active": true, "kinetic_energy": "Mg 51%, S 34%"}, {"frequency_cm-1": 161, "symmetry": "A2", "relative_intensity": null, "raman_active": true, "kinetic_energy": "S 78%, Mg 20%"}, {"frequency_cm-1": 163, "symmetry": "B2 (∥ b)", "relative_intensity": 0, "raman_active": true, "kinetic_energy": "S 34%, Mg 31%, Ba 24%"}, {"frequency_cm-1": 186, "symmetry": "A2", "relative_intensity": null, "raman_active": true, "kinetic_energy": "S 96%"}, {"frequency_cm-1": 186, "symmetry": "B1 (∥ a)", "relative_intensity": 0, "raman_active": true, "kinetic_energy": "S 98%"}, {"frequency_cm-1": 189, "symmetry": "A1 (∥ c)", "relative_intensity": 20, "raman_active": true, "kinetic_energy": "S 88%"}, {"frequency_cm-1": 197, "symmetry": "B2 (∥ b)", "relative_intensity": 17, "raman_active": true, "kinetic_energy": "S 89%"}, {"frequency_cm-1": 201, "symmetry": "A1 (∥ c)", "relative_intensity": 29, "raman_active": true, "kinetic_energy": "S 72%, Hf 24%", "motion": "stretches Hf–S"}, {"frequency_cm-1": 204, "symmetry": "A2", "relative_intensity": null, "raman_active": true, "kinetic_energy": "S 92%"}, {"frequency_cm-1": 206, "symmetry": "B1 (∥ a)", "relative_intensity": 49, "raman_active": true, "kinetic_energy": "S 89%"}, {"frequency_cm-1": 211, "symmetry": "A1 (∥ c)", "relative_intensity": 10, "raman_active": true, "kinetic_energy": "S 83%"}, {"frequency_cm-1": 213, "symmetry": "B2 (∥ b)", "relative_intensity": 49, "raman_active": true, "kinetic_energy": "S 84%"}, {"frequency_cm-1": 220, "symmetry": "B2 (∥ b)", "relative_intensity": 100, "raman_active": true, "kinetic_energy": "S 73%", "motion": "stretches Hf–S"}, {"frequency_cm-1": 221, "symmetry": "A2", "relative_intensity": null, "raman_active": true, "kinetic_energy": "S 97%", "motion": "stretches Hf–S"}, {"frequency_cm-1": 223, "symmetry": "B1 (∥ a)", "relative_intensity": 12, "raman_active": true, "kinetic_energy": "S 99%", "motion": "stretches Hf–S"}, {"frequency_cm-1": 237, "symmetry": "B2 (∥ b)", "relative_intensity": 6, "raman_active": true, "kinetic_energy": "S 92%"}, {"frequency_cm-1": 239, "symmetry": "A1 (∥ c)", "relative_intensity": 8, "raman_active": true, "kinetic_energy": "S 86%"}, {"frequency_cm-1": 247, "symmetry": "B2 (∥ b)", "relative_intensity": 14, "raman_active": true, "kinetic_energy": "S 96%"}, {"frequency_cm-1": 252, "symmetry": "A1 (∥ c)", "relative_intensity": 7, "raman_active": true, "kinetic_energy": "S 90%"}, {"frequency_cm-1": 261, "symmetry": "A1 (∥ c)", "relative_intensity": 3, "raman_active": true, "kinetic_energy": "S 86%"}, {"frequency_cm-1": 271, "symmetry": "B2 (∥ b)", "relative_intensity": 3, "raman_active": true, "kinetic_energy": "S 96%"}, {"frequency_cm-1": 281, "symmetry": "A1 (∥ c)", "relative_intensity": 4, "raman_active": true, "kinetic_energy": "S 96%"}, {"frequency_cm-1": 282, "symmetry": "B2 (∥ b)", "relative_intensity": 16, "raman_active": true, "kinetic_energy": "S 74%"}, {"frequency_cm-1": 291, "symmetry": "A1 (∥ c)", "relative_intensity": 1, "raman_active": true, "kinetic_energy": "S 87%", "motion": "stretches Hf–S"}, {"frequency_cm-1": 296, "symmetry": "B2 (∥ b)", "relative_intensity": 0, "raman_active": true, "kinetic_energy": "S 93%", "motion": "stretches Hf–S"}, {"frequency_cm-1": 329, "symmetry": "A1 (∥ c)", "relative_intensity": 1, "raman_active": true, "kinetic_energy": "S 95%", "motion": "stretches Hf–S"}, {"frequency_cm-1": 330, "symmetry": "B2 (∥ b)", "relative_intensity": 4, "raman_active": true, "kinetic_energy": "S 94%", "motion": "stretches Hf–S"}, {"frequency_cm-1": 383, "symmetry": "A2", "relative_intensity": null, "raman_active": true, "kinetic_energy": "Mg 53%, S 47%", "motion": "stretches Mg–S"}, {"frequency_cm-1": 384, "symmetry": "B1 (∥ a)", "relative_intensity": 30, "raman_active": true, "kinetic_energy": "Mg 53%, S 47%", "motion": "stretches Mg–S"}, {"frequency_cm-1": 406, "symmetry": "A1 (∥ c)", "relative_intensity": 37, "raman_active": true, "kinetic_energy": "Mg 71%, S 29%", "motion": "stretches Mg–S"}, {"frequency_cm-1": 428, "symmetry": "B2 (∥ b)", "relative_intensity": 7, "raman_active": true, "kinetic_energy": "Mg 66%, S 33%", "motion": "stretches Mg–S"}]}, "ground_state": {"method": "r²SCAN+rVV10", "program": "dft", "energy_above_hull_meV_per_atom": 55, "magnetic_order": "none"}, "notes_on_the_results": {"notes": ["The Born charges, as means over directions and each element's atoms, are 2.75 for Ba, 1.85 for Mg, 4.86 for Hf and −2.44 for S. A line's dipole needn't follow from the mean Born charges, since their principal values run from 2.40 to 3.57 for Ba, from 1.40 to 2.34 for Mg, from 2.89 to 6.88 for Hf and from −4.00 to −1.41 for S."]}, "run_times": {"this_property": ["r²SCAN+rVV10 finite-difference Γ-point phonons with their ground state (18 atoms, 40 k-points): 4.3 min on 16 vCPUs (Intel Xeon).", "r²SCAN DFPT permittivity and Born charges with their ground state (18 atoms, 40 k-points, further k-points of its own for the field's response): 2.3 min on 16 vCPUs (Intel Xeon).", "Together these used 1.8 vCPU-hours."]}}